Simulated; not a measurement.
{"formula": "CaIrO3", "space_group": "R-3c", "property": "band gap", "method": {"name": "HSE06, without phonons or spin–orbit coupling", "program": "dft", "known_error": "In our tests HSE06 and r²SCAN disagreed on which magnets are half-metals, as on Co₂MnSi and Co₂FeSi, and we have no test of one spin's gap against measurement."}, "notes": ["HSE06 exaggerates a metal's splitting of the spins, and can make a half-metal of one that really has no such gap, or no moments.", "The calculation keeps the crystal's symmetry, so it could miss a gap that needs orbitals or charges to order, or atoms to pair.", "Spin–orbit coupling, which is left out, can open a gap in a partly filled 4d or 5d shell.", "An atomic sphere holds only a third to three quarters of a 4d or 5d ion's spin.", "The remaining notes are on the crystal's structure and ground state.", "Without a U, r²SCAN can turn an insulating oxide or halide with moments into a metal.", "The magnetic orders were compared without spin–orbit coupling, which is strong on Ir, and can change which is lowest.", "r²SCAN can give a metal moments that are too large, or that the real one lacks, and can choose the wrong order."], "caution": "The crystal's structure or ground state is in some doubt; see the notes after the results.", "values": {"band_gap_eV": 0.0, "gap_of_one_spin_eV": 2.86, "sizes_of_the_largest_moments_within_atomic_spheres_μB": {"Ir": 0.48, "O": 0.11}}, "measured": ["Measured on CaIrO3 (post-perovskite, Cmcm): band gap 0.34 eV (resistivity)."], "structure": {"cell": {"a": 5.583, "c": 12.789}, "sites": [["Ca", "6a", 0, 0, 0.25], ["Ir", "6b", 0, 0, 0], ["O", "18e", 0.4029, 0, 0.25]], "relaxed_in": "r²SCAN", "starting_structure": "a calculated one from the Open Quantum Materials Database"}, "ground_state": {"method": "r²SCAN", "program": "dft", "energy_above_hull_meV_per_atom": 81, "band_gap_eV": 0.0, "band_gap_with_spin_orbit_eV": 0.0, "magnetic_order": "ferromagnetic"}, "notes_on_the_results": {"notes": ["It is a half-metal in HSE06: the majority spin has a gap of 2.86 eV, with the Fermi level about 0.6 eV above the gap's lower edge.", "In r²SCAN it is a half-metal too.", "The remaining notes are on the crystal's structure and ground state.", "The crystal lies 81 meV per atom above another structure of this formula, a measured one (COD 9010357) in space group Cmcm.", "The Ir ions lie on a symmetry axis and, by a rough count from the net moment, may have their d level partly filled, and no run started from a Jahn–Teller distortion that alternates from ion to ion. So r²SCAN could have missed a gap that needs such a distortion, or an order of the orbitals or charges.", "Spin–orbit coupling takes the ground state's density of states at the Fermi level from 0.32 to 0.24 per eV per atom.", "Spin–orbit coupling takes the ground state's largest spin moment from 0.47 to 0.23 μB."]}, "run_times": {"this_property": ["HSE06 single point with band energies, 2 runs (10 atoms, 5×5×5 k-mesh, bands at 10 k-points, spin-polarised): 48 to 53 s each on 16 vCPUs (AMD EPYC).", "PBEsol+U single point, 6 runs (10 atoms, 3×3×3 k-mesh, spin-polarised): 4 to 8 s each on 4 vCPUs (AMD EPYC), summing to 41 s.", "PBEsol+U search for the lowest filling of the orbitals (10 atoms, 3×3×3 k-mesh, spin-polarised, light settings): 24 s on 4 vCPUs (AMD EPYC).", "Together these used 31 vCPU-minutes."]}}